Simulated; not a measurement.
{"formula": "NiCu", "space_group": "Cmmm", "property": "magnetic ground state among collinear orders", "method": {"name": "r²SCAN", "program": "dft", "known_error": "On metals of V to Ni other than oxides and halides in our tests, it told rightly whether a magnet has a net moment or is an antiferromagnet in 82 of 96, made strong magnets' net moments 14% too large on average, and gave moments to 13 of 22 that have no magnetic order. Its competing phases and elements may have used any of our builds. Put on one zero, their energies agreed within 0.13 meV per atom in nine of ten, but about one magnetic run in fifty ended in another state."}, "notes": ["The moments are spins alone, and a site's is that within a sphere whose radius is about 0.4 of its atom's shortest bond.", "Plain r²SCAN's moments in the antiferromagnetic metals that we tested were about right where the measured ones are large, but 1 to 2 μB too high where those are about 2 μB or less. Plain r²SCAN also gives moments, small or large, to many metals that have no magnetic order."], "caution": "Some of these results are doubtful; see the notes after them.", "values": {"magnetic_order": "antiferromagnetic", "kind_of_order_is_decided_in_this_method": false, "net_moment_μB_per_formula_unit": 0.0, "site_moments_μB": {"Ni": [0.44, -0.44]}, "list_of_orders": [{"order": "the ground state's order (spins opposed in half of the Ni–Ni pairs at 4.12 Å)", "energy_meV_per_magnetic_atom": -0.1}, {"order": "spins opposed in 1/4 of the Ni–Ni pairs at 4.12 Å", "energy_meV_per_magnetic_atom": -0.1}, {"order": "parallel spins", "energy_meV_per_magnetic_atom": 0}, {"order": "no moments", "energy_meV_per_magnetic_atom": 10.9}]}, "structure": {"cell": {"a": 2.586, "b": 4.109, "c": 4.123}, "sites": [["Ni", "2a", 0, 0, 0], ["Cu", "2c", 0.5, 0, 0.5]], "relaxed_in": "r²SCAN", "starting_structure": "a calculated one from the Materials Project"}, "ground_state": {"method": "r²SCAN", "program": "dft", "energy_above_hull_meV_per_atom": 93}, "notes_on_the_results": {"notes": ["By their coarse meshes of k-points, the list's energies can be several meV off.", "Another structure of this formula, one from the Materials Project in space group R-3m, lies 53 meV per atom below the crystal.", "The magnetic order is undecided, since the lowest states are too close to rank with confidence. One of them has a net moment of 0.4 μB per formula unit, and the values are for another. Spins are parallel out to 2.59 Å, and opposed in half of the Ni–Ni pairs at 4.12 Å and in none at 4.39 Å. The spins form alternating (001) layers, 4.1 Å apart. DFT often gives a metal weak moments that the real one lacks, so this one's may not be real.", "This is the lowest state found from 12 collinear starts. The list's distances and energies, per Ni, are from rougher runs with fewer k-points, on the structure relaxed from parallel spins. With the two compared states relaxed and with the full k-points, this state lies 1.2 meV per Ni below parallel spins."]}}